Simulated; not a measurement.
{"formula": "LuTiO3Br", "space_group": "C2/m", "property": "effective masses", "method": {"name": "r²SCAN without spin–orbit coupling or phonons, as the bare bands' conductivity masses, averaged over each edge's carriers at 300 K", "program": "The DFT code and BoltzTraP2 26.3.1"}, "notes": ["A carrier's mass is the harmonic mean over directions.", "The distance to the next band is the least at one k-point, among the states within 0.1 eV of the edge.", "r²SCAN puts lutetium's filled 4f level too high, so it may form the valence top here or mix into it, where a real crystal's doesn't.", "Values are capped at 50 mₑ. A heavier mass is only rough, and the interpolation's noise can make it far too light.", "Coordinates of k are in the reciprocal axes of the conventional cell.", "The remaining notes are on the crystal's structure and ground state.", "In a wide-gap oxide of Ti, V, Nb, Ta, Mo or W, the gap in r²SCAN is typically 0 to 15% below the measured edge of absorption, by our tests."], "caution": "Some of these results are doubtful; see the notes after them.", "values": {"electron_mass_mₑ": 7.0, "electron_masses_by_direction_mₑ": {"along b": 2.5, "at 7° from a": 40, "at 7° from the normal to the ab plane": "over 50"}, "electron_density_of_states_mass_mₑ": 9.2, "effective_density_of_conduction_states_at_300_K_per_cm3": 7e+20, "conduction_bottom_at": "zone-boundary point k = (1, 0, 0)", "distance_to_the_next_conduction_band_eV": 0.29, "hole_mass_mₑ": 2.0, "hole_masses_by_direction_mₑ": {"at 3° from the normal to the ab plane": 1.6, "along b": 2.2, "at 3° from a": 2.4}, "hole_density_of_states_mass_mₑ": 3.5, "effective_density_of_valence_states_at_300_K_per_cm3": 1.6e+20, "valence_top_at": "near k = (0.52, 0, −0.58)", "distance_to_the_next_valence_band_eV": 0.0}, "structure": {"cell": {"a": 9.829, "b": 3.868, "c": 10.005, "beta": 106.6}, "sites": [["Lu", "4i", 0.225, 0, 0.2159], ["Ti", "4i", 0.3817, 0, 0.5692], ["O", "4i", 0.1691, 0, 0.4361], ["O", "4i", 0.3441, 0, 0.7412], ["O", "4i", 0.4225, 0, 0.3779], ["Br", "4i", 0.1093, 0, 0.901]], "relaxed_in": "r²SCAN", "starting_structure": "a calculated one, made by putting other elements into a structure from the Materials Project or the Crystallography Open Database and relaxing it with the learned potential PET-OMat"}, "ground_state": {"method": "r²SCAN", "program": "dft", "energy_above_hull_meV_per_atom": 0, "magnetic_order": "none"}, "notes_on_the_results": {"notes": ["Electrons, whose edge lies at the zone-boundary point k = (1, 0, 0): 2.50 mₑ along b, 40.4 at 7° from a and 270 at 7° from the normal to the ab plane, with a harmonic mean of 7.00. Their density-of-states mass, with all bands and valleys, is 9.18 mₑ. At the edge's own wavevector, the next band lies 0.38 eV higher. Among the states within 0.1 eV of the edge, that vertical distance falls to about 0.29 eV.", "HSE06 puts the valence top at zone-boundary point k = (1, 0, 0), so the holes' masses may differ from these."], "on_the_method": {"known_error": "We have no test on bands as narrow as its electrons', whose masses depend strongly on the functional, and whose real carriers often hop as small polarons, while in our tests the holes' masses of nine semiconductors were 13% off HSE06's."}}, "run_times": {"this_property": ["r²SCAN single point with band energies, 2 runs (12 atoms, 48 k-points): 4 s (bands at 1 k-point) and 10 s (bands at 85 k-points) on 4 vCPUs (AMD EPYC).", "r²SCAN single point with band energies, 4 runs (12 atoms, 48 k-points): from 9 s (bands at 275 k-points) to 12 s (bands at 320 k-points) on 16 vCPUs (AMD EPYC), summing to 42 s.", "BoltzTraP2, band interpolation and Boltzmann transport (12 atoms, 5 bands, 582 irreducible k-points): 9 s on 4 vCPUs (AMD EPYC).", "Together these used 13 vCPU-minutes."]}}